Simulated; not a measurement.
{"formula": "Ag2TaNbO6", "space_group": "P4/mmm", "property": "phonon spectrum", "method": {"name": "harmonic phonons by finite displacements in r²SCAN", "program": "Our DFT code for the forces and phonopy 4.13 for the interpolation, with our own scripts for the force constants and sums", "known_error": "In our tests of r²SCAN, 11 of 136 crystals with a measured structure had an imaginary mode, and in 7 crystals whose lowest mode was at 20i to 73i cm⁻¹, VASP's lay within 9 cm⁻¹ of it."}, "notes": ["The force constants are from frozen waves at 7 distinct wavevectors, on a superlattice that is at least 11 Å across.", "The LO–TO splitting is from Born charges and ε∞ found by perturbation theory in our DFT code with r²SCAN.", "The zone's boundary is listed only where a wave doubles the cell.", "The dispersion's lines are in the reciprocal axes of the conventional cell, and run from Γ up to the wave that doubles the primitive cell. A point with * is interpolated, which is least sure for the lowest branches, and can make a real mode imaginary. At ζ = 0 the longitudinal modes have their shift for that direction.", "A negative frequency is an imaginary one.", "The values leave out spin–orbit coupling.", "The remaining notes are on the crystal's structure and ground state.", "r²SCAN puts Cu's and Ag's filled d levels too high, so such a compound's gap is typically 0.8 to 1.5 eV too narrow, and can close."], "caution": "Some of these results are doubtful; see the notes after them.", "structure": {"cell": {"a": 3.959, "c": 7.919}, "sites": [["Ag", "2g", 0, 0, 0.2511], ["Ta", "1c", 0.5, 0.5, 0], ["Nb", "1d", 0.5, 0.5, 0.5], ["O", "2e", 0, 0.5, 0.5], ["O", "2f", 0, 0.5, 0], ["O", "2h", 0.5, 0.5, 0.2499]], "relaxed_in": "r²SCAN", "starting_structure": "a calculated one from the Materials Project"}, "values": {"has_imaginary_modes": true, "most_imaginary_frequency_cm-1": -165, "most_imaginary_at": "Γ", "highest_frequency_cm-1": 954, "optical_frequencies_at_gamma_cm-1": [-165, -165, -124, 30, 30, 58, 58, 73, 73, 73, 85, 100, 100, 158, 161, 161, 188, 224, 282, 282, 416, 489, 489, 528, 545, 545, 851], "frequencies_at_zone_boundary_cm-1": {"Z": [-148, -148, 19, 19, 48, 48, 65, 65, 72, 72, 80, 80, 104, 104, 151, 169, 181, 190, 219, 219, 222, 222, 387, 402, 493, 493, 544, 544, 820, 841], "M": [-141, -136, -136, -134, -44, 57, 57, 58, 65, 65, 65, 207, 207, 278, 278, 280, 280, 300, 365, 365, 395, 397, 397, 415, 481, 518, 553, 613, 907, 954], "A": [-141, -134, 61, 61, 61, 61, 61, 62, 76, 76, 76, 76, 170, 231, 256, 256, 333, 333, 367, 367, 386, 386, 399, 411, 521, 522, 553, 611, 918, 946], "X": [-139, -108, -57, 31, 57, 57, 58, 58, 58, 85, 88, 93, 186, 200, 214, 228, 275, 279, 281, 285, 340, 343, 413, 424, 460, 507, 526, 584, 850, 913], "R": [-96, 31, 46, 50, 58, 58, 59, 60, 62, 62, 156, 183, 200, 200, 212, 219, 250, 275, 282, 285, 310, 345, 401, 428, 466, 524, 553, 585, 870, 898]}, "dispersion_cm-1": {"(ζ, 0, 0)": {"ζ = 0": [-165, -124, -60, 0, 0, 0, 30, 57, 57, 70, 73, 73, 85, 90, 100, 158, 161, 161, 188, 224, 282, 282, 374, 416, 489, 508, 528, 545, 802, 851], "ζ = 1/4*": [-104, -67, 43, 44, 56, 58, 61, 62, 64, 72, 80, 91, 151, 173, 183, 201, 213, 221, 222, 250, 279, 326, 392, 412, 487, 520, 547, 560, 839, 878], "ζ = 1/2": [-139, -108, -57, 31, 57, 57, 58, 58, 58, 85, 88, 93, 186, 200, 214, 228, 275, 279, 281, 285, 340, 343, 413, 424, 460, 507, 526, 584, 850, 913]}, "(ζ, ζ, 0)": {"ζ = 0": [-165, -124, -60, 0, 0, 0, 30, 57, 57, 70, 73, 73, 85, 90, 100, 158, 161, 161, 188, 224, 282, 282, 374, 416, 489, 508, 528, 545, 802, 851], "ζ = 1/4*": [-36, -28, 51, 56, 57, 60, 62, 64, 80, 100, 105, 163, 164, 184, 203, 213, 231, 242, 271, 301, 340, 358, 400, 404, 512, 516, 565, 589, 861, 908], "ζ = 1/2": [-141, -136, -136, -134, -44, 57, 57, 58, 65, 65, 65, 207, 207, 278, 278, 280, 280, 300, 365, 365, 395, 397, 397, 415, 481, 518, 553, 613, 907, 954]}, "(0, 0, ζ)": {"ζ = 0": [-165, -165, 0, 0, 0, 30, 30, 57, 57, 73, 73, 73, 85, 100, 100, 158, 161, 161, 188, 223, 282, 282, 375, 416, 489, 489, 545, 545, 802, 851], "ζ = 1/4*": [-156, -156, 17, 17, 43, 43, 56, 61, 61, 76, 76, 82, 101, 101, 103, 163, 176, 176, 186, 212, 265, 265, 379, 411, 491, 491, 544, 544, 810, 847], "ζ = 1/2": [-148, -148, 19, 19, 48, 48, 65, 65, 72, 72, 80, 80, 104, 104, 151, 169, 181, 190, 219, 219, 222, 222, 387, 402, 493, 493, 544, 544, 820, 841]}}, "density_of_states": {"bin_width_cm-1": 50, "percent_of_modes": [4, 23, 9, 9, 6, 8, 6, 4, 5, 2, 6, 5, 1, 0, 0, 0, 1, 3, 2, 0], "percent_imaginary": 5.9}, "mean_frequency_cm-1": null, "zero_point_energy_meV_per_atom": null, "vibrational_entropy_J_per_K_mol_atoms": null, "isochoric_heat_capacity_J_per_K_mol_atoms": null}, "ground_state": {"method": "r²SCAN", "program": "our DFT code", "energy_above_hull_meV_per_atom": 31, "magnetic_order": "none"}, "notes_on_the_results": {"notes": ["There are imaginary modes at 6 of the 7 wavevectors that were calculated. The lowest calculated mode is 165i cm⁻¹ at Γ. It has 62% of its kinetic energy on O and 38% on Nb, and moves the atoms mostly perpendicular to c. O moves furthest. So the crystal would distort at 0 K, unless zero-point motion prevents it. Heat can make such a structure stable, which harmonic phonons can't show.", "The optical frequencies at Γ are without the shift of the longitudinal modes, which takes none above the highest.", "The sums over the modes don't count as values, since they need every mode to be real. With every imaginary mode, which is 5.9% of all, taken as a real one of the same size, the sums over the zone give a mean frequency of 272 cm⁻¹, a zero-point energy of 50.5 meV per atom, and at 298 K an entropy of 30.4 and a heat capacity of 20.8 J/(K·mol of atoms). The lowest gap in the spectrum runs from 428 to 460 cm⁻¹.", "The remaining notes are on the crystal's structure and ground state.", "Another structure of this formula, one from the Materials Project in space group P2_12_12, lies 21 meV per atom below the crystal."]}, "run_times": {"this_property": ["Our DFT code, r²SCAN single point, 13 runs (10 atoms, 256 k-points): 18 to 70 s each on 4 vCPUs (Intel Xeon), summing to 12 min.", "Our DFT code, r²SCAN single point, 30 runs: from 13 s (20 atoms, 128 k-points) to 93 s (40 atoms, 64 k-points) on 16 vCPUs, summing to 19 min.", "Our DFT code, r²SCAN DFPT permittivity and Born charges with their ground state (10 atoms, 128 k-points, further k-points of its own for the field's response): 12 s on 16 vCPUs (AMD EPYC).", "phonopy, phonon spectrum and thermal properties from given force constants (10 atoms): 2 s on 4 vCPUs (AMD EPYC).", "phonopy, phonon density of states from given force constants (10 atoms): 2 s on 4 vCPUs (AMD EPYC).", "phonopy, phonon dispersion from given force constants (10 atoms): 1 s on 4 vCPUs (AMD EPYC).", "Together these used 6.0 vCPU-hours."]}}